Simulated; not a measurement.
{"formula": "Ca2Ti2O5Br2", "space_group": "I4/mmm", "property": "spin–orbit splittings at the band edges", "method": {"name": "r²SCAN with spin–orbit coupling", "program": "dft", "known_error": "In our tests on 11 semiconductors with no atom heavier than tellurium, r²SCAN's split-off energies were typically 5% under the measured ones (in Carrier and Wei, arXiv:cond-mat/0403409), while its gaps are usually too narrow, and its spin splittings have had only one test against measurement (Sakano et al., arXiv:1205.3005)."}, "notes": ["The bands, and so the gap, were made self-consistent with spin–orbit coupling, with no atom moved.", "The crystal has an inversion, which with time reversal keeps every level twofold, so no band's spins are split.", "Coordinates of k are in the reciprocal axes of the conventional cell.", "The remaining notes are on the crystal's structure and ground state.", "The gap in r²SCAN+rVV10 is typically 20 to 30% too narrow, by our tests."], "values": {"r²SCAN_gap_without_the_coupling_eV": 2.5, "r²SCAN_gap_with_the_coupling_eV": 2.5, "valence_top_at": "near k = (0.5, 0.5, 0.17)", "conduction_bottom_at": "near k = (0, 0, 0.57)", "valence_spin_splitting_meV": 0, "valence_spin_splitting_coefficient_α_eV_Å": 0, "conduction_spin_splitting_meV": 0, "conduction_spin_splitting_coefficient_α_eV_Å": 0}, "structure": {"cell": {"a": 3.739, "c": 26.306}, "sites": [["Ca", "4e", 0, 0, 0.358], ["Ti", "4e", 0, 0, 0.0681], ["O", "2a", 0, 0, 0], ["O", "8g", 0, 0.5, 0.0883], ["Br", "4e", 0, 0, 0.1958]], "relaxed_in": "r²SCAN+rVV10", "starting_structure": "a calculated one from the Alexandria database"}, "ground_state": {"method": "r²SCAN+rVV10", "program": "dft", "energy_above_hull_meV_per_atom": 18, "magnetic_order": "none"}, "notes_on_the_results": {"notes": ["Without the coupling, neither edge is a threefold level that lies clear of the other bands, so no split-off energy is given."]}, "run_times": {"this_property": ["r²SCAN single point, 2 runs (11 atoms): 4 s (49 k-points) and 7 s (200 k-points) on 4 vCPUs (AMD EPYC).", "r²SCAN single point with band energies, 2 runs (11 atoms, 49 k-points): 5 s (bands at 13 k-points) and 11 s (bands at 48 k-points) on 4 vCPUs (AMD EPYC).", "r²SCAN+SOC single point with band energies (11 atoms, 49 k-points, with a search for the band edges over many further k-points): 16 s on 16 vCPUs (Intel Xeon).", "Together these used 6.1 vCPU-minutes."]}}